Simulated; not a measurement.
{"series": "The ions of M(EtCp)(CO), in the gas", "what_changes": "the central atom, M", "about": "These values are gathered from the members' own records, and the series may have further members that aren't given here. A pair of members is compared in the methods that have both. The methods disagree on it if two put it in opposite orders, each by more than any stated margin, and it's otherwise too close to tell if one is within that margin. Signs are counted likewise. A percentage is null where the mean size is within the margin. Agreement between methods doesn't show that they're right.", "quantities": [{"quantity": "the vertical ionisation energy, in eV", "methods_and_checks": ["Single points in PySCF, in a triple-zeta basis with diffuse functions (quadruple zeta for CCSD(T)), on ωB97X-D3(BJ) structures, with a shared spin–orbit shift and, unless the value is vertical, zero-point energy. A member may never have been made. The check that follows covers only the members that are marked as within it. On 24 measured vertical ionisation energies of transition metals' compounds (d⁰ and d¹⁰ halides and oxides, metallocenes and two carbonyls), ωB97M-V is off by a mean of 0.22 eV (2.3%), which passes the limit of 5% that was set beforehand, as do its trends."], "members": [{"member": "Mo(EtCp)(CO)", "note": "It's within the check. In the reference determinant of B2GP-PLYP-D3(BJ), Mo(EtCp)(CO) is a mixture of spins (⟨S²⟩ is 0.92, against 0.75 for a pure doublet), which makes B2GP-PLYP-D3(BJ) less sure.", "ωB97M-V": 6.46, "PBE0-D3(BJ)": 6.44, "r²SCAN-D4": 6.43, "B2GP-PLYP-D3(BJ)": 6.53}, {"member": "Ru(EtCp)(CO)", "ωB97M-V": 6.43, "PBE0-D3(BJ)": 6.49, "r²SCAN-D4": 6.5, "B2GP-PLYP-D3(BJ)": 6.34}, {"member": "Rh(EtCp)(CO)", "note": "The triplet of Rh(EtCp)(CO) lies too close to its singlet to be sure of its spin.", "ωB97M-V": 6.78, "PBE0-D3(BJ)": 6.71, "r²SCAN-D4": 6.68, "B2GP-PLYP-D3(BJ)": 6.85}, {"member": "Ir(EtCp)(CO)", "note": "The singlet of Ir(EtCp)(CO) lies too close to its triplet to be sure of its spin.", "ωB97M-V": 6.93, "PBE0-D3(BJ)": 6.96, "r²SCAN-D4": 7.05, "B2GP-PLYP-D3(BJ)": 6.91}], "agreement": {"margin": 0.05, "all methods": {"on_each_member's_sign": {"agree": 4, "disagree": 0}, "on_each_pair's_order": {"agree": 5, "disagree": 1}}, "PBE0-D3(BJ) against ωB97M-V": {"on_each_member's_sign": {"agree": 4, "disagree": 0}, "on_each_pair's_order": {"agree": 5, "disagree": 0, "too_close_to_tell": 1}, "mean_difference": 0.0, "mean_absolute_difference_as_percent_of_the_mean_size": 0.7, "mean_absolute_difference_in_changes_between_members_as_percent_of_their_mean_size": 24.2}, "r²SCAN-D4 against ωB97M-V": {"on_each_member's_sign": {"agree": 4, "disagree": 0}, "on_each_pair's_order": {"agree": 5, "disagree": 0, "too_close_to_tell": 1}, "mean_difference": 0.015, "mean_absolute_difference_as_percent_of_the_mean_size": 1.2, "mean_absolute_difference_in_changes_between_members_as_percent_of_their_mean_size": 41.8}, "B2GP-PLYP-D3(BJ) against ωB97M-V": {"on_each_member's_sign": {"agree": 4, "disagree": 0}, "on_each_pair's_order": {"agree": 5, "disagree": 0, "too_close_to_tell": 1}, "mean_difference": 0.0075, "mean_absolute_difference_as_percent_of_the_mean_size": 0.9, "mean_absolute_difference_in_changes_between_members_as_percent_of_their_mean_size": 31.3}}}, {"quantity": "the adiabatic ionisation energy, in eV", "methods_and_checks": ["Single points in PySCF, in a triple-zeta basis with diffuse functions (quadruple zeta for CCSD(T)), on ωB97X-D3(BJ) structures, with a shared spin–orbit shift and, unless the value is vertical, zero-point energy. A member may never have been made. Each ion has the lowest form that any start reached. Other isomers weren't searched for, and may lie lower. The check that follows covers only the members that are marked as within it. On 23 measured adiabatic ionisation energies of transition metals' compounds (small oxides, carbonyls, Cp compounds and three monofluorides), ωB97M-V is off by a mean of 0.22 eV (2.9%), which passes the limit of 5% that was set beforehand, as do its trends."], "members": [{"member": "Mo(EtCp)(CO)", "note": "It's within the check. In the reference determinant of B2GP-PLYP-D3(BJ), Mo(EtCp)(CO) is a mixture of spins (⟨S²⟩ is 0.92, against 0.75 for a pure doublet), which makes B2GP-PLYP-D3(BJ) less sure. ", "ωB97M-V": 6.17, "PBE0-D3(BJ)": 6.22, "r²SCAN-D4": 6.25, "B2GP-PLYP-D3(BJ)": 6.29}, {"member": "Ru(EtCp)(CO)", "ωB97M-V": 6.21, "PBE0-D3(BJ)": 6.29, "r²SCAN-D4": 6.38, "B2GP-PLYP-D3(BJ)": 6.17}, {"member": "Rh(EtCp)(CO)", "note": "The triplet of Rh(EtCp)(CO) lies too close to its singlet to be sure of its spin.", "ωB97M-V": 6.54, "PBE0-D3(BJ)": 6.55, "r²SCAN-D4": 6.59, "B2GP-PLYP-D3(BJ)": 6.71}, {"member": "Ir(EtCp)(CO)", "note": "The singlet of Ir(EtCp)(CO) lies too close to its triplet to be sure of its spin.", "ωB97M-V": 6.65, "PBE0-D3(BJ)": 6.69, "r²SCAN-D4": 6.82, "B2GP-PLYP-D3(BJ)": 6.65}], "agreement": {"margin": 0.05, "all methods": {"on_each_member's_sign": {"agree": 4, "disagree": 0}, "on_each_pair's_order": {"agree": 4, "disagree": 2}}, "PBE0-D3(BJ) against ωB97M-V": {"on_each_member's_sign": {"agree": 4, "disagree": 0}, "on_each_pair's_order": {"agree": 5, "disagree": 0, "too_close_to_tell": 1}, "mean_difference": 0.045, "mean_absolute_difference_as_percent_of_the_mean_size": 0.7, "mean_absolute_difference_in_changes_between_members_as_percent_of_their_mean_size": 12.4}, "r²SCAN-D4 against ωB97M-V": {"on_each_member's_sign": {"agree": 4, "disagree": 0}, "on_each_pair's_order": {"agree": 5, "disagree": 0, "too_close_to_tell": 1}, "mean_difference": 0.117, "mean_absolute_difference_as_percent_of_the_mean_size": 1.8, "mean_absolute_difference_in_changes_between_members_as_percent_of_their_mean_size": 25.4}, "B2GP-PLYP-D3(BJ) against ωB97M-V": {"on_each_member's_sign": {"agree": 4, "disagree": 0}, "on_each_pair's_order": {"agree": 4, "disagree": 1, "too_close_to_tell": 1}, "mean_difference": 0.0625, "mean_absolute_difference_as_percent_of_the_mean_size": 1.3, "mean_absolute_difference_in_changes_between_members_as_percent_of_their_mean_size": 42.4}}}, {"quantity": "the adiabatic electron affinity, in eV", "methods_and_checks": ["Single points in PySCF, in a triple-zeta basis with diffuse functions (quadruple zeta for CCSD(T)), on ωB97X-D3(BJ) structures, with a shared spin–orbit shift and, unless the value is vertical, zero-point energy. A member may never have been made. Each ion has the lowest form that any start reached. Other isomers weren't searched for, and may lie lower. The check that follows covers only the members that are marked as within it. On 36 measured adiabatic electron affinities of transition metals' compounds (mostly oxides and carbonyls, with only two halides), ωB97M-V is off by a mean of 0.20 eV (9.8%), which passes the limit of 12% that was set beforehand, as do its trends."], "members": [{"member": "Mo(EtCp)(CO)", "note": "It's within the check. The methods disagree on the spin of Mo(EtCp)(CO)⁻: the quintet is lower in ωB97M-V, by up to 0.08 eV. The relaxed Mo(EtCp)(CO)⁻ is taken as the triplet in every method. The methods disagree on the spin of Mo(EtCp)(CO)⁻: the singlet is lower in B2GP-PLYP-D3(BJ), by up to 0.06 eV. The relaxed Mo(EtCp)(CO)⁻ is taken as the triplet in every method. Its own record has more doubts.", "ωB97M-V": 0.66, "PBE0-D3(BJ)": 0.76, "r²SCAN-D4": 0.9, "B2GP-PLYP-D3(BJ)": 0.66}, {"member": "Ru(EtCp)(CO)", "ωB97M-V": 1.06, "PBE0-D3(BJ)": 1.17, "r²SCAN-D4": 1.29, "B2GP-PLYP-D3(BJ)": 1.35}, {"member": "Rh(EtCp)(CO)", "note": "The triplet of Rh(EtCp)(CO) lies too close to its singlet to be sure of its spin.", "ωB97M-V": 1.39, "PBE0-D3(BJ)": 1.45, "r²SCAN-D4": 1.58, "B2GP-PLYP-D3(BJ)": 1.55}, {"member": "Ir(EtCp)(CO)", "note": "The singlet of Ir(EtCp)(CO) lies too close to its triplet to be sure of its spin.", "ωB97M-V": 1.52, "PBE0-D3(BJ)": 1.54, "r²SCAN-D4": 1.59, "B2GP-PLYP-D3(BJ)": 1.79}], "agreement": {"margin": 0.05, "all methods": {"on_each_member's_sign": {"agree": 4, "disagree": 0}, "on_each_pair's_order": {"agree": 5, "disagree": 0, "too_close_to_tell": 1}}, "PBE0-D3(BJ) against ωB97M-V": {"on_each_member's_sign": {"agree": 4, "disagree": 0}, "on_each_pair's_order": {"agree": 6, "disagree": 0}, "mean_difference": 0.0725, "mean_absolute_difference_as_percent_of_the_mean_size": 6.3, "mean_absolute_difference_in_changes_between_members_as_percent_of_their_mean_size": 10.7}, "r²SCAN-D4 against ωB97M-V": {"on_each_member's_sign": {"agree": 4, "disagree": 0}, "on_each_pair's_order": {"agree": 5, "disagree": 0, "too_close_to_tell": 1}, "mean_difference": 0.183, "mean_absolute_difference_as_percent_of_the_mean_size": 15.8, "mean_absolute_difference_in_changes_between_members_as_percent_of_their_mean_size": 18.9}, "B2GP-PLYP-D3(BJ) against ωB97M-V": {"on_each_member's_sign": {"agree": 4, "disagree": 0}, "on_each_pair's_order": {"agree": 6, "disagree": 0}, "mean_difference": 0.18, "mean_absolute_difference_as_percent_of_the_mean_size": 15.6, "mean_absolute_difference_in_changes_between_members_as_percent_of_their_mean_size": 33.7}}}, {"quantity": "the peak of the total cross section for ionisation by electrons, in Å²", "methods_and_checks": ["The binary-encounter-Bethe (BEB) model, on PySCF's Hartree–Fock orbitals with its threshold moved to DFT's ionisation energy, or on G₀W₀'s levels from ωB97X-D3(BJ). Both have core potentials beyond Ne. On 1 measured peak cross section of a transition metal's compound, BEB on Hartree–Fock's levels is off by 0.30 Å² (2.0%), but that is too few to judge."], "members": [{"member": "Mo(EtCp)(CO)", "note": "In the reference determinant of B2GP-PLYP-D3(BJ), Mo(EtCp)(CO) is a mixture of spins (⟨S²⟩ is 0.92, against 0.75 for a pure doublet), which makes B2GP-PLYP-D3(BJ) less sure.", "BEB on Hartree–Fock's levels": 24.5, "BEB on G₀W₀'s levels": 29.1}, {"member": "Ru(EtCp)(CO)", "BEB on Hartree–Fock's levels": 23.9, "BEB on G₀W₀'s levels": 28.6}, {"member": "Rh(EtCp)(CO)", "note": "The triplet of Rh(EtCp)(CO) lies too close to its singlet to be sure of its spin.", "BEB on Hartree–Fock's levels": 24.0, "BEB on G₀W₀'s levels": 28.4}, {"member": "Ir(EtCp)(CO)", "note": "The singlet of Ir(EtCp)(CO) lies too close to its triplet to be sure of its spin.", "BEB on Hartree–Fock's levels": 23.8, "BEB on G₀W₀'s levels": 28.2}], "agreement": {"BEB on G₀W₀'s levels against BEB on Hartree–Fock's levels": {"on_each_member's_sign": {"agree": 4, "disagree": 0}, "on_each_pair's_order": {"agree": 5, "disagree": 1}, "mean_difference": 4.53, "mean_absolute_difference_as_percent_of_the_mean_size": 18.8, "mean_absolute_difference_in_changes_between_members_as_percent_of_their_mean_size": 50.0}}}, {"quantity": "the mean static electronic polarisability, in Å³", "methods_and_checks": ["ωB97M-V without its VV10 term, in PySCF, with all electrons in x2c-TZVPPall and diffuse functions. The polarisability is the electronic part alone, from the dipole in small static fields. The check that follows covers only the members that are marked as within it. On 16 measured polarisabilities (of hydrides, halides, three metallocenes and OsO4), ωB97M-V is off by a mean of 0.31 Å³ (3.6%), which passes the limit of 6% that was set beforehand, as do its trends."], "members": [{"member": "Mo(EtCp)(CO)", "note": "In the reference determinant of B2GP-PLYP-D3(BJ), Mo(EtCp)(CO) is a mixture of spins (⟨S²⟩ is 0.92, against 0.75 for a pure doublet), which makes B2GP-PLYP-D3(BJ) less sure.", "ωB97M-V": 19.9}, {"member": "Ru(EtCp)(CO)", "ωB97M-V": 18.9}, {"member": "Rh(EtCp)(CO)", "note": "The triplet of Rh(EtCp)(CO) lies too close to its singlet to be sure of its spin.", "ωB97M-V": 18.8}, {"member": "Ir(EtCp)(CO)", "note": "The singlet of Ir(EtCp)(CO) lies too close to its triplet to be sure of its spin.", "ωB97M-V": 19.6}]}]}